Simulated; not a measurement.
{"formula": "SrPtO3", "space_group": "Cmcm", "property": "lattice thermal conductivity", "of": {"temperature_K": 300}, "method": {"name": "the phonons' Boltzmann equation with three-phonon, four-phonon and isotope scattering, and wave-like tunnelling between branches, on forces from r²SCAN", "program": "The DFT code, phono3py 4.13 and FourPhonon 1.3, with our own scripts for the force constants", "known_error": "In our test of r²SCAN near 300 K on 44 crystals that are bonded in three dimensions, it lay typically 13% above single crystals' measured values and 50% above polycrystals', and one in ten was off by a factor of 2."}, "notes": ["The conductivity is a mean over directions, for the perfect lattice as it is at 0 K, whether or not that survives to this temperature.", "The force constants were fitted to the forces in 128 randomly displaced supercells, with Born charges found by perturbation theory with r²SCAN.", "The strongest bonds set the cubic forces' share, which says little of a loosely held atom.", "The carriers' medians are weighted by the heat that each mode carries, and that of the free path needn't be the product of the other two. These medians follow whichever modes still carry the heat, so more scattering can raise them.", "The carriers' speed along a direction is only its part that way, and the figures that name no direction are of the mean.", "Branches are counted from the lowest at each wavevector.", "The phonons' mesh has 1,050 wavevectors, and a listed mode's share of the heat is that of all its equivalent wavevectors together. The modes nearest Γ also stand for the longer waves that the mesh misses, so their shares, and those of the lowest frequencies, depend on the mesh.", "Tunnelling between branches is in the conductivity, and is left out of the shares of the heat and of the medians.", "The grains' walls are taken to scatter every phonon. The values by axis within one grain include tunnelling.", "The crystal is taken as perfectly ordered, and any mixing of its elements on one kind of site, as in a solid solution, would usually lower the conductivity, and greatly if their masses differ widely.", "Wavevectors q are in the reciprocal axes of the conventional cell.", "The values leave out spin–orbit coupling.", "The remaining notes are on the crystal's structure and ground state.", "In our tests on compounds of Rh, Ir, Pd, Pt or Au with oxygen or a halogen, the gap in r²SCAN was typically 30 to 50% narrower than HSE06's, which may itself be too wide."], "values": {"conductivity_W_per_m_K": 29, "conductivity_by_axis_W_per_m_K": {"a": 50, "b": 13, "c": 22}, "isotopically_pure_conductivity_W_per_m_K": 29, "conductivity_in_100_nm_grains_W_per_m_K": 17, "conductivity_by_axis_within_one_100_nm_grain_W_per_m_K": {"a": 31, "b": 6.7, "c": 13}, "frequency_below_which_heat_is_carried_in_100_nm_grains_cm-1": {"50%": 126, "90%": 358}, "percent_of_heat_by_the_lowest_three_branches_in_100_nm_grains": 40, "lattice_thermal_diffusivity_mm2_per_s": 11, "isochoric_heat_capacity_MJ_per_m3_K": 2.59, "heat_carriers": {"median_free_path_nm": 56, "median_speed_km_per_s": 2.9, "median_lifetime_ps": 19, "percent_of_heat_capacity_that_carries_half_the_heat": 3.2}, "heat_carriers_along_the_best_direction": {"median_speed_km_per_s": 2.6, "median_lifetime_ps": 16, "percent_of_heat_capacity_that_carries_half_the_heat": 3.5}, "heat_carriers_along_the_worst_direction": {"median_speed_km_per_s": 2.1, "median_lifetime_ps": 28, "percent_of_heat_capacity_that_carries_half_the_heat": 0.56}, "frequency_below_which_heat_is_carried_cm-1": {"50%": 98, "90%": 223}, "percent_of_heat_by_frequency_cm-1": {"0 to 50": 22, "50 to 100": 29, "100 to 150": 25, "150 to 200": 11, "200 to 250": 5, "250 to 300": 0, "300 to 350": 1, "350 to 400": 2, "over 400": 5}, "percent_of_heat_by_branch": {"1": 17, "2": 19, "3": 20, "4": 6, "5": 7, "6": 3, "7 to 30": 28}, "modes_that_carry_the_most_heat": [{"branch": 3, "at": "q = (1/15, 0, 0)", "equivalent_wavevectors": 2, "frequency_cm-1": 43, "speed_km_per_s": 6.2, "lifetime_ps": 110, "percent_of_heat": 2.0}, {"branch": 3, "at": "q = (0, 0, 1/7)", "equivalent_wavevectors": 2, "frequency_cm-1": 38, "speed_km_per_s": 5.9, "lifetime_ps": 120, "percent_of_heat": 1.7}, {"branch": 3, "at": "q = (1/15, 0, 1/7)", "equivalent_wavevectors": 4, "frequency_cm-1": 51, "speed_km_per_s": 5.4, "lifetime_ps": 64, "percent_of_heat": 1.4}, {"branch": 3, "at": "q = (0, 1/5, 0)", "equivalent_wavevectors": 2, "frequency_cm-1": 32, "speed_km_per_s": 4.9, "lifetime_ps": 140, "percent_of_heat": 1.4}, {"branch": 2, "at": "q = (1/15, 0, 1/7)", "equivalent_wavevectors": 4, "frequency_cm-1": 36, "speed_km_per_s": 3.9, "lifetime_ps": 110, "percent_of_heat": 1.3}, {"branch": 3, "at": "q = (1/15, 1/5, 1/7)", "equivalent_wavevectors": 8, "frequency_cm-1": 61, "speed_km_per_s": 5.2, "lifetime_ps": 34, "percent_of_heat": 1.2}, {"branch": 3, "at": "q = (1/15, 1/5, 0)", "equivalent_wavevectors": 4, "frequency_cm-1": 53, "speed_km_per_s": 5.7, "lifetime_ps": 48, "percent_of_heat": 1.2}, {"branch": 2, "at": "q = (1/15, 1/5, 0)", "equivalent_wavevectors": 4, "frequency_cm-1": 30, "speed_km_per_s": 3.2, "lifetime_ps": 150, "percent_of_heat": 1.2}], "heat_capacity_weighted_anharmonic_linewidth_percent_of_frequency": 0.64, "cubic_forces_at_classical_thermal_displacements_percent_of_harmonic": 14, "four_phonon_percent_of_heat_carrying_phonons_scattering": 5, "tunnelling_percent_of_conductivity": 1}, "structure": {"cell": {"a": 3.206, "b": 10.28, "c": 7.56}, "sites": [["Sr", "4c", 0, 0.2483, 0.25], ["Pt", "4a", 0, 0, 0], ["O", "4c", 0, 0.9275, 0.25], ["O", "8f", 0, 0.3786, 0.5436]], "relaxed_in": "r²SCAN", "starting_structure": "a calculated one from the Open Quantum Materials Database"}, "ground_state": {"method": "r²SCAN", "program": "dft", "energy_above_hull_meV_per_atom": 0, "magnetic_order": "none"}, "notes_on_the_results": {"notes": ["The conductivity would be 6% higher without four-phonon scattering, and 7% lower in the relaxation-time approximation.", "Our own correction for the longest sound waves, which phono3py's mesh samples poorly, gives 8% of the conductivity.", "By the fitted force constants, the lowest optical mode at Γ is 107 cm⁻¹, moving the atoms mostly along a, with 91% of its kinetic energy on Sr; and the lowest mode of the waves that double the cell, at q = (0, 0, 1/2), is 56 cm⁻¹, moving the atoms mostly along a, with 55% of its kinetic energy on Pt, 30% on Sr and 15% on O. A mode can be low because its atoms are heavy, so these shares needn't show which atom is held most loosely.", "A separate calculation of its harmonic spectrum, by frozen waves, found no imaginary mode at its own wavevectors."]}, "run_times": {"this_property": ["Drawing of randomly displaced supercells: 2 s on 4 vCPUs (Intel Xeon).", "r²SCAN single point, 66 runs: from 7 s (40 atoms, 15 k-points) to 34 s (50 atoms, 36 k-points) on 16 vCPUs (AMD EPYC), summing to 15 min.", "r²SCAN single point, 66 runs: from 11 s (30 atoms, 12 k-points) to 30 s (40 atoms, 12 k-points) on 4 vCPUs (AMD EPYC), summing to 24 min.", "r²SCAN DFPT permittivity and Born charges with their ground state (10 atoms, 160 k-points, further k-points of its own for the field's response): 18 s on 16 vCPUs (AMD EPYC).", "phono3py and FourPhonon, phonon Boltzmann transport with three-phonon scattering and randomly sampled four-phonon processes, after a fit of force constants to given forces (10 atoms, 1,050 three-phonon q-points): 5.0 min on 16 vCPUs (Intel Xeon).", "Together these used 6.9 vCPU-hours."]}}